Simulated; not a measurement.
{"formula": "C13H16O", "space_group": "Cc", "property": "effective masses", "method": {"name": "r²SCAN+rVV10 without spin–orbit coupling or phonons, as the bare bands' conductivity masses, averaged over each edge's carriers at 300 K", "program": "The DFT code and BoltzTraP2 26.3.1"}, "notes": ["A carrier's mass is the harmonic mean over directions.", "The distance to the next band is the least at one k-point, among the states within 0.1 eV of the edge.", "Values are capped at 50 mₑ. A heavier mass is only rough, and the interpolation's noise can make it far too light.", "Coordinates of k are in the reciprocal axes of the conventional cell.", "The remaining notes are on the crystal's structure and ground state.", "In a crystal of molecules, the gap in r²SCAN+rVV10 was typically 35 to 45% narrower than by G₀W₀ in our tests."], "caution": "Some of these results are doubtful; see the notes after them.", "structure": {"cell": {"a": 6.865, "b": 28.14, "c": 5.243, "beta": 105.2}, "sites": [["C", "4a", 0, 0.049, 0], ["C", "4a", 0.0202, 0.2749, 0.9018], ["C", "4a", 0.038, 0.1413, 0.7486], ["C", "4a", 0.1562, 0.3105, 0.5703], ["C", "4a", 0.1488, 0.1314, 0.0386], ["C", "4a", 0.1734, 0.2778, 0.774], ["C", "4a", 0.1958, 0.0778, 0.0714], ["C", "4a", 0.321, 0.065, 0.3467], ["C", "4a", 0.3334, 0.1626, 0.1233], ["C", "4a", 0.3518, 0.1958, 0.3257], ["C", "4a", 0.3541, 0.4347, 0.2509], ["C", "4a", 0.3715, 0.3931, 0.137], ["C", "4a", 0.4891, 0.1598, 0.9973], ["H", "4a", 0.0326, 0.2498, 0.062], ["H", "4a", 0.035, 0.0113, 0.9844], ["H", "4a", 0.0466, 0.1401, 0.1615], ["H", "4a", 0.1485, 0.1401, 0.6309], ["H", "4a", 0.2723, 0.3129, 0.4652], ["H", "4a", 0.2323, 0.1991, 0.4253], ["H", "4a", 0.2298, 0.4584, 0.1615], ["H", "4a", 0.2266, 0.0672, 0.4859], ["H", "4a", 0.285, 0.0686, 0.9324], ["H", "4a", 0.304, 0.2546, 0.8337], ["H", "4a", 0.2632, 0.383, -0.0462], ["H", "4a", 0.4096, 0.004, 0.5194], ["H", "4a", 0.4483, 0.0895, 0.4127], ["H", "4a", 0.4279, 0.4489, 0.6641], ["H", "4a", 0.4809, 0.1343, 0.8392], ["H", "4a", 0.4803, 0.3222, 0.2269], ["O", "4a", 0.3947, 0.0175, 0.3438]], "relaxed_in": "r²SCAN+rVV10", "starting_structure": "a measured one from the Crystallography Open Database"}, "values": {"electron_mass_mₑ": 2.7, "electron_masses_by_direction_mₑ": {"along c": 1.1, "normal to the bc plane": 4.0, "along b": "over 50"}, "electron_density_of_states_mass_mₑ": 4.6, "effective_density_of_conduction_states_at_300_K_per_cm3": 2.5e+20, "conduction_bottom_at": "zone-boundary point k = (0.5, 0.5, 0)", "distance_to_the_next_conduction_band_eV": 0.0, "hole_mass_mₑ": 5.9, "hole_masses_by_direction_mₑ": {"at 2° from c": 2.3, "along b": 21, "at 2° from the normal to the bc plane": 26}, "hole_density_of_states_mass_mₑ": 8.4, "effective_density_of_valence_states_at_300_K_per_cm3": 6.1e+20, "valence_top_at": "near k = (0.22, 0, −0.44)", "distance_to_the_next_valence_band_eV": 0.0}, "ground_state": {"method": "r²SCAN+rVV10", "program": "dft", "energy_above_hull_meV_per_atom": 136, "magnetic_order": "none"}, "notes_on_the_results": {"notes": ["Electrons, whose edge lies at the zone-boundary point k = (0.5, 0.5, 0): 1.15 mₑ along c, 4.05 normal to the bc plane and 140 along b, with a harmonic mean of 2.67. Their density-of-states mass, with all bands and valleys, is 4.60 mₑ. At the edge's own wavevector, the next band lies 0.01 eV higher. Among the states within 0.1 eV of the edge, that vertical distance falls to zero.", "The remaining notes are on the crystal's structure and ground state.", "Its volume ends 9% smaller than in the measured structure from which it began. The calculation leaves out thermal and zero-point expansion."], "on_the_method": {"known_error": "We have no test on crystals of molecules or on bands as narrow as its holes', whose masses depend strongly on the functional, and whose real carriers often hop as small polarons."}}, "run_times": {"this_property": ["r²SCAN+rVV10 single point with band energies, 6 runs (60 atoms, 20 k-points): from 11 s (bands at 1 k-point) to 80 s (bands at 320 k-points) on 16 vCPUs (AMD EPYC), summing to 5.1 min.", "BoltzTraP2, band interpolation and Boltzmann transport (60 atoms, 6 bands, 415 irreducible k-points): 3 s on 4 vCPUs (Intel Xeon).", "Together these used 82 vCPU-minutes."]}}